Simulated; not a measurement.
{"formula": "Lu0.25Gd0.75TaO4", "space_group": "P2/c", "property": "random alloy", "of": {"alloy": "Lu1-xGdxTaO4", "x": 0.75}, "method": {"name": "r²SCAN on a special quasirandom cell of 96 atoms, at 0 K and without the entropy of mixing; the gap is HSE06's without spin–orbit coupling, from that cell's highest filled level to its lowest empty one", "program": "The DFT code, and icet 4.0 for the arrangement"}, "notes": ["The gap is that of one small arrangement, whose outermost levels may lie on a few atoms, so it can differ in a larger cell.", "In our tests two codes' mixing energies differed by up to 1.3 meV per atom, which here would be 0.04 eV in the interaction parameter.", "r²SCAN can choose the wrong magnetic order for an end member, or give one to a crystal that really has none.", "The cell holds only 4 Lu atoms, so it is a rough stand-in for a random alloy.", "The distances are means over each shared site's 8 nearest atoms.", "The formation energy is relative to ferromagnetic hcp Gd, hcp Lu (ferromagnetic in r²SCAN, unlike the real metal; the moments lower that metal by about 25 meV per Lu atom), bcc Ta and O₂ molecules."], "structure": {"cell": {"a": 5.138, "b": 5.491, "c": 5.327, "beta": 96.54}, "sites": [[{"Lu": 0.25, "Gd": 0.75}, "2e", 0, 0.2334, 0.25], ["Ta", "2f", 0.5, 0.6927, 0.25], ["O", "4g", 0.252, 0.0864, 0.6018], ["O", "4g", 0.2701, 0.4361, -0.0065]], "relaxed_in": "r²SCAN", "starting_structure": "one between the relaxed LuTaO4 and GdTaO4, both begun in the structure of LuTaO4, which is a calculated one from the Materials Project"}, "values": {"band_gap_eV": 5.69, "mixing_energy_meV_per_atom": 2.4, "interaction_parameter_eV_per_shared_site": 0.075, "formation_energy_eV_per_atom": -3.513, "net_spin_moment_μB_per_atom": 0.0, "mean_sizes_of_spin_moments_in_atomic_spheres_μB": {"Gd": 6.87}, "density_g_per_cm3": 9.05, "volume_Å3_per_atom": 12.44, "volume_above_vegards_law_percent": 0.0, "mean_nearest_neighbour_distances_Å": {"Lu–O": 2.35, "Gd–O": 2.4}}, "ground_state": {"method": "r²SCAN", "program": "dft", "energy_above_hull_meV_per_atom": 2}, "notes_on_the_results": {"notes": ["The cell's spins were started in the antiferromagnetic order that was found for GdTaO4. No other start was tried, so a lower state may exist, and a real alloy's spins may be disordered. The mixing energy is taken from each end member's own lowest state, which for LuTaO4 has no moments.", "The structure is the supercell's average, in LuTaO4's symmetry, and the atoms lie up to 0.07 Å from its sites. A learned potential took the relaxation's first steps, and DFT finished it."], "on_the_method": {"known_error": "In our tests on 35 oxides of early transition metals to which it gave over 4 eV, HSE06's gap was always wider than the measured one, mostly an edge of absorption, by 1.0 eV on average."}}, "run_times": {"this_property": ["r²SCAN single point, 3 runs (12 atoms): from 7 s (48 k-points) to 14 s (280 k-points) on 4 vCPUs (Intel Xeon), summing to 33 s.", "r²SCAN relaxation (12 atoms, 72 k-points, 7 steps): 12 s on 4 vCPUs (Intel Xeon 6975P-C).", "r²SCAN single point with band energies, 4 runs (12 atoms, 72 k-points): from 8 s (bands at 30 k-points) to 22 s (bands at 148 k-points) on 4 vCPUs, summing to 59 s.", "r²SCAN+SOC single point with band energies (12 atoms, 48 k-points, bands at 16 k-points): 20 s on 4 vCPUs (Intel Xeon 6975P-C).", "r²SCAN+SOC single point with band energies (12 atoms, 48 k-points, with a search for the band edges over many further k-points): 11 s on 16 vCPUs (Intel Xeon).", "The learned potential PET-OMat, first guess at the structure, which DFT may not use (12 atoms): 11 s on 4 vCPUs (Intel Xeon).", "r²SCAN single point, 13 runs (spin-polarised): from 8 s (12 atoms, 36 k-points, light settings) to 17 s (12 atoms, 60 k-points) on 4 vCPUs (AMD EPYC), summing to 2.7 min.", "r²SCAN single point, 7 runs (spin-polarised): from 8 s (24 atoms, 20 k-points, light settings) to 5.6 min (96 atoms, 48 k-points) on 16 vCPUs (AMD EPYC), summing to 6.8 min.", "r²SCAN relaxation, 2 runs (spin-polarised, 6 steps): 11 s (12 atoms, 60 k-points) and 3.2 min (96 atoms, 12 k-points) on 16 vCPUs (AMD EPYC).", "r²SCAN single point with band energies, 7 runs (spin-polarised): from 16 s (12 atoms, 280 k-points, bands at 15 k-points) to 16 min (96 atoms, 48 k-points, bands at 37 k-points) on 16 vCPUs (AMD EPYC), summing to 42 min.", "The learned potential PET-OMat, relaxations of the shaken end members, with the choice of their supercell (96 atoms): 56 s on 4 vCPUs (Intel Xeon).", "icet and the learned potential PET-OMat, search for a special quasirandom structure, and its relaxation to start DFT from (96 atoms): 80 s on 4 vCPUs (Intel Xeon).", "HSE06 single point with band energies (96 atoms, 8 k-points, bands at 2 k-points, spin-polarised): 7.6 min on 32 vCPUs (AMD EPYC).", "Together these used 19 vCPU-hours.", "Of these, the runs added for a random alloy's supercell (methods run: r²SCAN, a learned potential, HSE06) used 18 vCPU-hours.", "A calculation may also rest on runs that weren't added for it.", "Its runs, timed or not, include those on its pure end members."]}}